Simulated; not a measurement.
{"formula": "Ca3Si2O7", "space_group": "Ima2", "property": "relaxed structure and formation energy", "method": {"name": "r²SCAN", "program": "dft", "known_error": "On oxides and halides in our tests, it missed measured formation enthalpies by 0.07 eV per atom and volumes by 1% on average. Its competing phases and elements may have used one too. Put on one zero, their energies agreed within 0.13 meV per atom in nine of ten, but about one magnetic run in fifty ended in another state."}, "notes": ["A learned potential took the relaxation's first steps, and DFT finished it. No distortion of lower symmetry was looked for, except any that an order of spins or orbitals brings, so the crystal may be unstable against one.", "The hull is built from a list of measured and predicted phases of these elements, in the same method. Most of those were relaxed by a learned potential and then loosely by DFT, which in a few left the potential's cell as it was.", "A label such as Ca1 counts that element's sites, in the structure's order.", "The formation energy is relative to fcc Ca, diamond Si and O₂ molecules.", "The gap in r²SCAN is typically 20 to 30% too narrow, by our tests."], "caution": "Some of these results are doubtful; see the notes after them.", "structure": {"cell": {"a": 21.97, "b": 5.084, "c": 11.436}, "sites": [["Ca", "4a", 0, 0, 0], ["Ca", "4b", 0.25, 0.0011, 0.2984], ["Ca", "8c", 0.1043, 0.5031, 0.23], ["Ca", "8c", 0.1682, 0.5032, 0.5231], ["Si", "4a", 0, 0, 0.2527], ["Si", "4b", 0.25, 0.5728, 0.1092], ["Si", "8c", 0.1004, 0.0588, 0.4204], ["O", "4b", 0.25, 0.2473, 0.6095], ["O", "4b", 0.25, 0.7078, 0.9779], ["O", "8c", 0.041, 0.1878, 0.3429], ["O", "8c", 0.0419, 0.6788, 0.6716], ["O", "8c", 0.0917, 0.1931, 0.5476], ["O", "8c", 0.0962, 0.7426, 0.4156], ["O", "8c", 0.1589, 0.1983, 0.3584], ["O", "8c", 0.1912, 0.7032, 0.176]], "relaxed_in": "r²SCAN", "before_relaxation": {"source": "a measured one from the Crystallography Open Database", "space_group": "Ima2", "cell": {"a": 21.996, "b": 5.087, "c": 11.452}, "sites": [["Ca", "4a", 0, 0, 0], ["Ca", "4b", 0.25, 0.0009, 0.2991], ["Ca", "8c", 0.1041, 0.5025, 0.2304], ["Ca", "8c", 0.1682, 0.5035, 0.5238], ["Si", "4a", 0, 0, 0.2534], ["Si", "4b", 0.25, 0.5723, 0.11], ["Si", "8c", 0.1003, 0.0584, 0.4206], ["O", "4b", 0.25, 0.2475, 0.6103], ["O", "4b", 0.25, 0.7065, 0.9791], ["O", "8c", 0.041, 0.1874, 0.3435], ["O", "8c", 0.0419, 0.6782, 0.6728], ["O", "8c", 0.0919, 0.1927, 0.5475], ["O", "8c", 0.0961, 0.7428, 0.416], ["O", "8c", 0.1587, 0.1974, 0.3584], ["O", "8c", 0.1913, 0.7016, 0.1767]]}}, "values": {"formation_energy_eV_per_atom": -3.306, "energy_above_hull_meV_per_atom": 1, "cohesive_energy_eV_per_atom": 6.26, "band_gap_eV": 5.36, "gap_is_direct": false, "least_direct_gap_eV": 5.4, "density_g_per_cm3": 3.0, "volume_Å3_per_atom": 13.31, "magnetic_order": "none", "dimensions_of_bonding": 3, "is_polar": true, "nearest_neighbours_Å": {"Si–O": 1.59, "Ca–O": 2.22}, "neighbours": {"Ca1": "8 O at 2.35 to 2.63 Å", "Ca2 and Ca4": "6 O at 2.31 to 2.51 Å", "Ca3": "6 O at 2.22 to 2.48 Å [CaO₆ octahedron, uneven bonds, angles 64 to 109°]", "Si1, Si2 and Si3": "4 O at 1.59 to 1.71 Å [SiO₄ tetrahedron, angles 102 to 118°]", "O1, O2, O5, O6, O7 and O8": "1 Si at 1.61 to 1.65 Å and 3 Ca at 2.25 to 2.63 Å", "O3": "2 Si at 1.67 and 1.71 Å (121° apart) and 2 Ca at 2.48 and 2.56 Å", "O4": "1 Si at 1.59 Å and 2 Ca at 2.22 and 2.35 Å"}, "shortest_distances_of_other_pairs_Å": {"Ca–Si": 2.89, "Si–Si": 2.94, "Ca–Ca": 3.59}, "lowest_mixture_of_other_formulas": [{"formula": "Ca8Si5O18", "space_group": "Pbcn", "share_of_atoms": 0.861, "formation_energy_eV_per_atom": -3.312, "structure_is_from": "the Materials Project"}, {"formula": "CaSiO3", "space_group": "P-1", "share_of_atoms": 0.139, "formation_energy_eV_per_atom": -3.277, "structure_is_from": "the Materials Project"}], "energy_above_that_mixture_meV_per_atom": 1}, "measured": ["Measured at an unlisted temperature: a = 21.996 Å, b = 5.087 Å and c = 11.452 Å (Galuskin et al., American Mineralogist, 2012; COD 9016100). The relaxed volume is 0.3% smaller. In the measured cell, the relaxed fractional coordinates put every atom within 0.01 Å of its measured place.", "Measured: density 2.99 g/cm³ (kilchoanite, orthorhombic, natural mineral).", "Measured: density 2.99 g/cm³ (kilchoanite, measured specific gravity).", "Measured: density 3.002 g/cm³ (kilchoanite, from X-ray cell).", "Measured on Ca3Si2O7 (P21/c): formation enthalpy -3940.1 kJ/mol (298 K).", "Measured on Ca3Si2O7 (P21/c): formation enthalpy -946.7 kcal/mol, or -3.421 eV/atom.", "Measured on Ca3Si2O7 (P21/c): formation enthalpy -946.7 kcal/mol.", "Measured: volume 13.29 Å³/atom (diffraction).", "Measured: volume 13.35 Å³/atom (diffraction)."], "notes_on_the_results": {"notes": ["Its formula gives only the ratio of its atoms. Judged by their distances, some form Si3O10 and SiO4 groups.", "Through its 6 to 8 O, each Ca shares edges with 2 to 4 Ca and 1 to 3 Si, and corners with 4 to 8 Ca and 2 to 5 Si. Through its 4 O, Si1 shares an edge with 1 Ca, and corners with 6 Ca and 2 Si (Si–O–Si 121°). Through its 4 O, Si2 shares edges with 3 Ca, and corners with 6 Ca. Through its 4 O, Si3 shares edges with 3 Ca, and corners with 5 Ca and 1 Si (Si–O–Si 121°).", "Another structure of this formula, a measured one (COD 9012094) in space group P2_1/c, lies 4 meV per atom above the crystal, which counts as a tie, and has nearly the same volume.", "The relaxed crystal is itself among the listed phases, one from the Materials Project, and the Materials Project or the COD lists a sample in its space group.", "No moments survive from a start with parallel spins.", "The band gap is indirect, from a point near k = (0, 0.26, 0) to Γ. The least direct gap lies at Γ. Here k is in the reciprocal axes of the conventional cell."]}, "run_times": {"relaxation_and_ground_state": ["The learned potential PET-MAD, first guess at the structure, which DFT may not use (48 atoms): 19 s on 4 vCPUs (Intel Xeon).", "r²SCAN single point, 2 runs (48 atoms): 27 s (24 k-points, spin-polarised) and 37 s (64 k-points) on 16 vCPUs (AMD EPYC).", "r²SCAN relaxation (48 atoms, 24 k-points, 5 steps): 26 s on 16 vCPUs (AMD EPYC).", "r²SCAN single point with band energies, 2 runs (48 atoms, 24 k-points): 30 s (bands at 36 k-points) and 30 s (bands at 18 k-points) on 16 vCPUs (AMD EPYC).", "Together these used 41 vCPU-minutes."]}}